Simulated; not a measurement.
{"formula": "SrMg4In4", "space_group": "P4_2/nmc", "property": "plasma frequency and Fermi velocity", "method": {"name": "r²SCAN", "program": "The DFT code and BoltzTraP2 26.3.1", "known_error": "In our tests on 28 metals, its plasma frequencies missed the measured ones by 13% in the median and were mostly too high, most of all in the magnets Fe and FeSn, at 1.7 and 2.6 times the measured."}, "notes": ["BoltzTraP2 interpolated the bands from 5130 irreducible k-points. The sums over the Fermi surface are at 300 K, without spin–orbit coupling. The plasma frequency is Drude's, unscreened. All electrons are taken to have one mean free path λ, which isn't calculated. Correlations that make electrons heavier are left out."], "structure": {"origin_choice": 2, "cell": {"a": 6.976, "c": 9.858}, "sites": [["Sr", "2a", 0.75, 0.25, 0.75], ["Mg", "8g", 0.25, 0.0173, 0.6581], ["In", "8g", 0.25, 0.0369, 0.9531]], "relaxed_in": "r²SCAN", "starting_structure": "a calculated one from the Alexandria database"}, "values": {"plasma_frequency_eV": 3.43, "rms_fermi_velocity_1e5_m_per_s": 5.98, "resistivity_times_mean_free_path_1e-16_ohm_m2": 26.6, "lowest_plasma_frequency_eV": 1.68, "highest_plasma_frequency_eV": 4.03, "resistivity_times_mean_free_path_along_best_axis_1e-16_ohm_m2": 19.8, "resistivity_times_mean_free_path_along_worst_axis_1e-16_ohm_m2": 85.4}, "ground_state": {"method": "r²SCAN", "program": "dft", "energy_above_hull_meV_per_atom": 90, "magnetic_order": "none"}, "notes_on_the_results": {"notes": ["The plasma frequency is 4.03 eV in the ab plane and 1.68 along c, with a root mean square of 3.43. On their own k-mesh, these sums have 0.34 states per eV and atom at the Fermi level.", "The resistivity times λ is 19.8 × 10⁻¹⁶ Ω m² in the ab plane and 85.4 along c, with a harmonic mean of 26.6."]}, "run_times": {"this_property": ["r²SCAN single point with band energies, 16 runs (18 atoms, 96 k-points): from 14 s (bands at 24 k-points) to 3.0 min (bands at 1,710 k-points) on 16 vCPUs (Intel Xeon), summing to 18 min.", "BoltzTraP2, band interpolation and Boltzmann transport, 6 runs (18 atoms): from 2 s (8 bands, 24 irreducible k-points) to 26 s (11 bands, 1,960 irreducible k-points) on 4 vCPUs (AMD EPYC), summing to 43 s.", "BoltzTraP2, band interpolation and Boltzmann transport (18 atoms, 11 bands, 5,130 irreducible k-points): 1.9 min on 32 vCPUs (AMD EPYC).", "Together these used 5.7 vCPU-hours."]}}